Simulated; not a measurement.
{"formula": "Rh4In3Ga", "space_group": "P4/mmm", "property": "surface energy and work function", "of": {"face": "(1 0 0)", "termination": "half a plane of Rh, with In3Ga at 1.54 Å beneath it as cut"}, "method": {"name": "r²SCAN on a slab", "program": "dft", "known_error": "In our r²SCAN tests, work functions were 0.2 eV too low on average and up to 0.7 (37 faces of 16 crystals), and five elements' mean surface energies within 21% of measurement; compounds' are untested."}, "notes": ["The surface stress is rough: in our test on one face of a metal, it went from 0.8 to 1.9 N/m with the mesh and the thickness.", "The cut leaves half of one plane on each side, and a face that ends in a whole plane can have very different values.", "The cut breaks 29.3 Rh–In (2.76 to 2.80 Å), 12.2 Rh–Rh (2.90 to 3.07 Å), 9.8 Rh–Ga (2.61 Å) and 7.3 In–In (3.07 Å) bonds per nm², for the two new faces together.", "The slab is bare and stoichiometric. A learned potential (PET-OMat) chose its cut and starting positions, from which r²SCAN relaxed it. A reconstruction may have been missed, and no other thickness was tried."], "values": {"surface_energy_J_per_m2": 1.76, "work_function_eV": 3.98, "tensile_surface_stress_averaged_over_directions_N_per_m": 1.1, "outer_atoms_move_out_from_slab_middle_A": {"Rh": -0.32}}, "structure": {"cell": {"a": 3.071, "c": 13.34}, "sites": [["Rh", "2g", 0, 0, 0.1311], ["Rh", "2g", 0, 0, 0.3913], ["In", "1c", 0.5, 0.5, 0], ["In", "2h", 0.5, 0.5, 0.2584], ["Ga", "1d", 0.5, 0.5, 0.5]], "relaxed_in": "r²SCAN", "starting_structure": "a calculated one from the Alexandria database", "slab": {"atoms": 32, "thickness_A": 12.3, "surface_cell": {"a": 3.07, "b": 13.34, "gamma": 90.0}}}, "ground_state": {"method": "r²SCAN", "program": "dft", "energy_above_hull_meV_per_atom": 6, "magnetic_order": "none"}, "run_times": {"this_property": ["The learned potential PET-OMat, first guess at the structure, which DFT may not use (8 atoms): 12 s on 4 vCPUs (AMD EPYC).", "The learned potential PET-OMat, screening and relaxations of candidate slabs, 3 runs (at most 112 atoms): from 19 s (1 face) to 2.6 min (15 faces) on 16 vCPUs (AMD EPYC), summing to 3.5 min.", "r²SCAN relaxation in a fixed cell, 4 runs (cell with vacuum): from 11 s (16 atoms, 81 k-points, 4 steps) to 45 s (40 atoms, 24 k-points, 4 steps) on 16 vCPUs (AMD EPYC), summing to 1.7 min.", "r²SCAN single point, 4 runs: from 15 s (16 atoms, 845 k-points) to 58 s (40 atoms, 54 k-points, cell with vacuum) on 16 vCPUs (AMD EPYC), summing to 2.5 min.", "r²SCAN single point, 3 runs: from 44 s to 54 s (both of those: 16 atoms, 169 k-points, cell with vacuum) on 4 vCPUs (AMD EPYC), summing to 2.4 min.", "Together these used 2.2 vCPU-hours.", "These runs were for 4 cuts of its faces together."]}}